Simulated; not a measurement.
{"formula": "EuPdH3", "space_group": "Pm-3m", "property": "surface energy and work function", "of": {"face": "(1 0 0)", "termination": "half a plane of PdH2, with EuH at 1.89 Å beneath it as cut"}, "method": {"name": "r²SCAN on a slab", "program": "dft", "known_error": "In our r²SCAN tests on four faces of Fe and Ni, work functions were 0.25 to 1.0 eV too low, and Fe's mean surface energy matched measurement; other magnets' are untested."}, "notes": ["The slab was started in the crystal's magnetic order, and no other was tried at the face.", "The surface stress is rough: in our test on one face of a metal, it went from 0.8 to 1.9 N/m with the mesh and the thickness.", "The moments are sizes, for each element's outermost atoms, however deep those lie. Each is within a sphere whose radius is about 0.4 of its atom's shortest bond, so a change in that bond at the face changes the value by that alone.", "The cut leaves half of one plane on each side, and a face that ends in a whole plane can have very different values.", "The cut breaks 27.9 Eu–H (2.68 Å), 27.9 Eu–Pd (3.28 Å), 20.9 Pd–H (1.89 Å) and 7.0 Eu–Eu (3.79 Å) bonds per nm², for the two new faces together.", "The slab is bare and stoichiometric. A learned potential (PET-OMat) chose its cut and starting positions, from which r²SCAN relaxed it. A reconstruction may have been missed, and no other thickness was tried.", "The remaining notes are on the crystal's structure and ground state.", "r²SCAN puts Eu's filled 4f levels too high, which narrows the gap of a compound of divalent Eu or closes it, and its volume can be 5% too small.", "r²SCAN can choose the wrong magnetic order in a metal."], "structure": {"cell": {"a": 3.789}, "sites": [["Eu", "1a", 0, 0, 0], ["Pd", "1b", 0.5, 0.5, 0.5], ["H", "3c", 0, 0.5, 0.5]], "relaxed_in": "r²SCAN", "starting_structure": "a measured one, of the deuterated compound, from the Crystallography Open Database", "slab": {"atoms": 30, "thickness_A": 11.4, "surface_cell": {"a": 5.36, "b": 5.36, "gamma": 90.0}}}, "values": {"surface_energy_J_per_m2": 1.03, "work_function_eV": 4.45, "tensile_surface_stress_averaged_over_directions_N_per_m": 0.4, "outer_atoms_move_out_from_slab_middle_A": {"Pd": -0.3, "H": -0.21}, "moment_within_spheres_of_topmost_atoms_μB": {"Eu": 6.67}, "their_moment_within_spheres_in_the_crystal_μB": {"Eu": 6.74}}, "ground_state": {"method": "r²SCAN", "program": "dft", "energy_above_hull_meV_per_atom": 0, "magnetic_order": "ferromagnetic"}, "notes_on_the_results": {"notes": ["Another cut of this face gives 1.1 J/m², as the mean of its two sides."]}, "run_times": {"this_property": ["The learned potential PET-OMat, first guess at the structure, which DFT may not use (5 atoms): 9 s on 4 vCPUs (Intel Xeon).", "The learned potential PET-OMat, screening and relaxations of candidate slabs, 3 runs (at most 96 atoms): from 25 s (1 face) to 1.7 min (7 faces) on 16 vCPUs, summing to 3.1 min.", "r²SCAN relaxation in a fixed cell, 5 runs (spin-polarised, cell with vacuum): from 21 s (15 atoms, 100 k-points, 6 steps) to 2.2 min (50 atoms, 28 k-points, 7 steps) on 16 vCPUs (AMD EPYC), summing to 4.2 min.", "r²SCAN single point, 7 runs (spin-polarised): from 15 s (10 atoms, 2,178 k-points) to 2.0 min (50 atoms, 66 k-points, cell with vacuum) on 16 vCPUs (AMD EPYC), summing to 5.5 min.", "r²SCAN single point, 3 runs (5 atoms, spin-polarised): from 28 s (4,050 k-points) to 82 s (4,125 k-points) on 4 vCPUs (AMD EPYC), summing to 3.0 min.", "Together these used 3.6 vCPU-hours.", "These runs were for 5 cuts of its faces together."]}}